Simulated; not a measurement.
{"formula": "CaMn4O6", "space_group": "P2_1", "property": "infrared spectrum", "method": {"name": "r²SCAN+U (U = 1.7 eV on Mn), from the harmonic vibrations at Γ and the Born charges, with those charges from Berry phases, and with the electronic permittivity in HSE06", "program": "dft", "known_error": "In our tests of r²SCAN on 200 measured infrared and Raman lines of 41 crystals, half of the frequencies were within 1.6% and nine in ten within 7%, soft ones worst, but no intensity was compared with a measurement; none of those tests was on a magnet."}, "notes": ["In our tests HSE06's electronic permittivity was 5% below the measured one in MnO, and 7 to 25% below PBEsol+U's in four oxides.", "By symmetry, the optical modes are 32A + 31B, seen in both Raman and infrared spectra.", "Only a few kinds of bond are examined in naming a mode's motion, so it may also stretch others.", "The lines are at their harmonic, transverse frequencies. Stability away from Γ wasn't calculated. Intensities are areas, averaged over directions and for a mole of the formula as it's written. A relative one has the largest as 100. Brackets give the direction of the field that is absorbed. Only the main shares of the kinetic energy are given.", "The remaining notes are on the crystal's structure and ground state.", "In our tests on oxides, the gap in r²SCAN with a U missed measured ones by 0.5 eV on average, and was about as often too wide as too narrow.", "r²SCAN+U can choose the wrong magnetic order, or give one to a crystal that really has none.", "With a U, an order of the d orbitals can distort a crystal far more than it really does."], "values": {"infrared_active_lines": 63, "strongest_line_cm-1": 485, "its_intensity_km_per_mol": 1619, "total_intensity_km_per_mol": 8353, "highest_polar_longitudinal_frequency_cm-1": 715, "lines": [{"frequency_cm-1": 56, "symmetry": "A (∥ b)", "relative_intensity": 0, "raman_active": true, "kinetic_energy": "Mn 77%, O 22%"}, {"frequency_cm-1": 72, "symmetry": "A (∥ b)", "relative_intensity": 0, "raman_active": true, "kinetic_energy": "Mn 70%, O 27%"}, {"frequency_cm-1": 81, "symmetry": "A (∥ b)", "relative_intensity": 0, "raman_active": true, "kinetic_energy": "Mn 59%, Ca 21%, O 19%"}, {"frequency_cm-1": 92, "symmetry": "A (∥ b)", "relative_intensity": 0, "raman_active": true, "kinetic_energy": "Mn 53%, O 24%, Ca 23%"}, {"frequency_cm-1": 103, "symmetry": "B (⊥ b)", "relative_intensity": 1, "raman_active": true, "kinetic_energy": "Mn 88%"}, {"frequency_cm-1": 124, "symmetry": "B (⊥ b)", "relative_intensity": 1, "raman_active": true, "kinetic_energy": "Mn 63%, O 23%"}, {"frequency_cm-1": 131, "symmetry": "A (∥ b)", "relative_intensity": 0, "raman_active": true, "kinetic_energy": "Mn 74%, Ca 17%"}, {"frequency_cm-1": 131, "symmetry": "B (⊥ b)", "relative_intensity": 0, "raman_active": true, "kinetic_energy": "Mn 68%, O 16%, Ca 16%"}, {"frequency_cm-1": 136, "symmetry": "B (⊥ b)", "relative_intensity": 4, "raman_active": true, "kinetic_energy": "Mn 71%, O 20%"}, {"frequency_cm-1": 147, "symmetry": "B (⊥ b)", "relative_intensity": 0, "raman_active": true, "kinetic_energy": "Mn 92%"}, {"frequency_cm-1": 149, "symmetry": "A (∥ b)", "relative_intensity": 0, "raman_active": true, "kinetic_energy": "Mn 95%"}, {"frequency_cm-1": 161, "symmetry": "B (⊥ b)", "relative_intensity": 0, "raman_active": true, "kinetic_energy": "Mn 59%, Ca 21%, O 20%"}, {"frequency_cm-1": 162, "symmetry": "A (∥ b)", "relative_intensity": 0, "raman_active": true, "kinetic_energy": "Mn 50%, Ca 38%"}, {"frequency_cm-1": 163, "symmetry": "B (⊥ b)", "relative_intensity": 0, "raman_active": true, "kinetic_energy": "Mn 57%, Ca 34%"}, {"frequency_cm-1": 180, "symmetry": "B (⊥ b)", "relative_intensity": 6, "raman_active": true, "kinetic_energy": "Mn 55%, O 29%, Ca 16%"}, {"frequency_cm-1": 189, "symmetry": "A (∥ b)", "relative_intensity": 0, "raman_active": true, "kinetic_energy": "Mn 57%, Ca 25%, O 18%"}, {"frequency_cm-1": 193, "symmetry": "A (∥ b)", "relative_intensity": 0, "raman_active": true, "kinetic_energy": "Mn 60%, O 38%"}, {"frequency_cm-1": 193, "symmetry": "B (⊥ b)", "relative_intensity": 4, "raman_active": true, "kinetic_energy": "Mn 46%, Ca 34%, O 19%"}, {"frequency_cm-1": 200, "symmetry": "A (∥ b)", "relative_intensity": 0, "raman_active": true, "kinetic_energy": "Mn 45%, O 37%, Ca 19%"}, {"frequency_cm-1": 206, "symmetry": "B (⊥ b)", "relative_intensity": 66, "raman_active": true, "kinetic_energy": "O 68%, Mn 27%"}, {"frequency_cm-1": 208, "symmetry": "A (∥ b)", "relative_intensity": 29, "raman_active": true, "kinetic_energy": "Mn 37%, O 34%, Ca 29%"}, {"frequency_cm-1": 229, "symmetry": "B (⊥ b)", "relative_intensity": 4, "raman_active": true, "kinetic_energy": "Mn 40%, O 40%, Ca 20%"}, {"frequency_cm-1": 238, "symmetry": "A (∥ b)", "relative_intensity": 1, "raman_active": true, "kinetic_energy": "O 70%, Mn 26%"}, {"frequency_cm-1": 243, "symmetry": "B (⊥ b)", "relative_intensity": 21, "raman_active": true, "kinetic_energy": "O 63%, Mn 33%"}, {"frequency_cm-1": 244, "symmetry": "A (∥ b)", "relative_intensity": 0, "raman_active": true, "kinetic_energy": "O 66%, Mn 26%"}, {"frequency_cm-1": 247, "symmetry": "A (∥ b)", "relative_intensity": 1, "raman_active": true, "kinetic_energy": "Mn 53%, O 25%, Ca 22%"}, {"frequency_cm-1": 255, "symmetry": "B (⊥ b)", "relative_intensity": 11, "raman_active": true, "kinetic_energy": "O 71%, Mn 22%"}, {"frequency_cm-1": 270, "symmetry": "A (∥ b)", "relative_intensity": 0, "raman_active": true, "kinetic_energy": "Mn 55%, O 36%"}, {"frequency_cm-1": 274, "symmetry": "B (⊥ b)", "relative_intensity": 5, "raman_active": true, "kinetic_energy": "O 74%, Mn 20%"}, {"frequency_cm-1": 276, "symmetry": "A (∥ b)", "relative_intensity": 0, "raman_active": true, "kinetic_energy": "O 77%, Mn 20%"}, {"frequency_cm-1": 280, "symmetry": "B (⊥ b)", "relative_intensity": 24, "raman_active": true, "kinetic_energy": "Mn 52%, O 44%"}, {"frequency_cm-1": 288, "symmetry": "A (∥ b)", "relative_intensity": 0, "raman_active": true, "kinetic_energy": "O 50%, Mn 34%, Ca 16%"}, {"frequency_cm-1": 297, "symmetry": "B (⊥ b)", "relative_intensity": 6, "raman_active": true, "kinetic_energy": "O 36%, Ca 33%, Mn 31%"}, {"frequency_cm-1": 301, "symmetry": "A (∥ b)", "relative_intensity": 0, "raman_active": true, "kinetic_energy": "Mn 46%, O 46%"}, {"frequency_cm-1": 303, "symmetry": "B (⊥ b)", "relative_intensity": 8, "raman_active": true, "kinetic_energy": "O 86%"}, {"frequency_cm-1": 310, "symmetry": "A (∥ b)", "relative_intensity": 0, "raman_active": true, "kinetic_energy": "O 78%, Mn 20%"}, {"frequency_cm-1": 318, "symmetry": "B (⊥ b)", "relative_intensity": 1, "raman_active": true, "kinetic_energy": "O 45%, Mn 44%"}, {"frequency_cm-1": 325, "symmetry": "A (∥ b)", "relative_intensity": 2, "raman_active": true, "kinetic_energy": "O 80%, Ca 17%"}, {"frequency_cm-1": 336, "symmetry": "B (⊥ b)", "relative_intensity": 2, "raman_active": true, "kinetic_energy": "O 68%, Mn 21%"}, {"frequency_cm-1": 351, "symmetry": "A (∥ b)", "relative_intensity": 2, "raman_active": true, "kinetic_energy": "O 73%, Mn 20%", "motion": "stretches Mn–O"}, {"frequency_cm-1": 359, "symmetry": "B (⊥ b)", "relative_intensity": 19, "raman_active": true, "kinetic_energy": "O 59%, Mn 26%", "motion": "stretches Mn–O"}, {"frequency_cm-1": 398, "symmetry": "A (∥ b)", "relative_intensity": 0, "raman_active": true, "kinetic_energy": "O 87%", "motion": "stretches Mn–O"}, {"frequency_cm-1": 400, "symmetry": "B (⊥ b)", "relative_intensity": 11, "raman_active": true, "kinetic_energy": "O 82%", "motion": "stretches Mn–O"}, {"frequency_cm-1": 404, "symmetry": "A (∥ b)", "relative_intensity": 5, "raman_active": true, "kinetic_energy": "O 90%", "motion": "stretches Mn–O"}, {"frequency_cm-1": 407, "symmetry": "B (⊥ b)", "relative_intensity": 13, "raman_active": true, "kinetic_energy": "O 93%", "motion": "stretches Mn–O"}, {"frequency_cm-1": 431, "symmetry": "A (∥ b)", "relative_intensity": 3, "raman_active": true, "kinetic_energy": "O 83%", "motion": "stretches Mn–O"}, {"frequency_cm-1": 447, "symmetry": "B (⊥ b)", "relative_intensity": 3, "raman_active": true, "kinetic_energy": "O 92%", "motion": "stretches Mn–O"}, {"frequency_cm-1": 455, "symmetry": "A (∥ b)", "relative_intensity": 63, "raman_active": true, "kinetic_energy": "O 76%, Mn 24%", "motion": "stretches Mn–O"}, {"frequency_cm-1": 462, "symmetry": "B (⊥ b)", "relative_intensity": 7, "raman_active": true, "kinetic_energy": "O 86%", "motion": "stretches Mn–O"}, {"frequency_cm-1": 467, "symmetry": "B (⊥ b)", "relative_intensity": 2, "raman_active": true, "kinetic_energy": "O 92%", "motion": "stretches Mn–O"}, {"frequency_cm-1": 469, "symmetry": "A (∥ b)", "relative_intensity": 6, "raman_active": true, "kinetic_energy": "O 74%, Mn 26%", "motion": "stretches Mn–O"}, {"frequency_cm-1": 485, "symmetry": "B (⊥ b)", "relative_intensity": 100, "raman_active": true, "kinetic_energy": "O 63%, Mn 37%", "motion": "stretches Mn–O"}, {"frequency_cm-1": 488, "symmetry": "A (∥ b)", "relative_intensity": 0, "raman_active": true, "kinetic_energy": "O 87%", "motion": "stretches Mn–O"}, {"frequency_cm-1": 505, "symmetry": "A (∥ b)", "relative_intensity": 2, "raman_active": true, "kinetic_energy": "O 94%", "motion": "stretches Mn–O"}, {"frequency_cm-1": 513, "symmetry": "B (⊥ b)", "relative_intensity": 1, "raman_active": true, "kinetic_energy": "O 94%", "motion": "stretches Mn–O"}, {"frequency_cm-1": 520, "symmetry": "A (∥ b)", "relative_intensity": 1, "raman_active": true, "kinetic_energy": "O 87%", "motion": "stretches Mn–O"}, {"frequency_cm-1": 528, "symmetry": "A (∥ b)", "relative_intensity": 22, "raman_active": true, "kinetic_energy": "O 80%, Mn 18%", "motion": "stretches Mn–O"}, {"frequency_cm-1": 533, "symmetry": "B (⊥ b)", "relative_intensity": 3, "raman_active": true, "kinetic_energy": "O 89%", "motion": "stretches Mn–O"}, {"frequency_cm-1": 540, "symmetry": "B (⊥ b)", "relative_intensity": 0, "raman_active": true, "kinetic_energy": "O 91%", "motion": "stretches Mn–O"}, {"frequency_cm-1": 582, "symmetry": "A (∥ b)", "relative_intensity": 38, "raman_active": true, "kinetic_energy": "O 87%", "motion": "stretches Mn–O"}, {"frequency_cm-1": 653, "symmetry": "B (⊥ b)", "relative_intensity": 3, "raman_active": true, "kinetic_energy": "O 76%, Mn 24%", "motion": "stretches Mn–O"}, {"frequency_cm-1": 665, "symmetry": "A (∥ b)", "relative_intensity": 5, "raman_active": true, "kinetic_energy": "O 82%, Mn 17%", "motion": "stretches Mn–O"}, {"frequency_cm-1": 695, "symmetry": "B (⊥ b)", "relative_intensity": 1, "raman_active": true, "kinetic_energy": "O 81%, Mn 18%", "motion": "stretches Mn–O"}]}, "structure": {"cell": {"a": 3.133, "b": 15.236, "c": 5.274, "beta": 102.39}, "sites": [["Ca", "2a", 0.2301, 0, 0.3156], ["Mn", "2a", 0.0361, 0.609, 0.1927], ["Mn", "2a", 0.0488, 0.3826, 0.1885], ["Mn", "2a", 0.327, 0.7067, 0.7174], ["Mn", "2a", 0.3664, 0.2937, 0.7341], ["O", "2a", 0.0153, 0.7603, 0.9658], ["O", "2a", 0.141, 0.489, 0.3627], ["O", "2a", 0.2466, 0.8249, 0.5533], ["O", "2a", 0.3612, 0.1686, 0.5502], ["O", "2a", 0.3741, 0.4107, 0.9288], ["O", "2a", 0.4012, 0.6006, 0.8991]], "relaxed_in": "r²SCAN+U (U = 1.7 eV on Mn)", "starting_structure": "a calculated one from the Materials Project"}, "ground_state": {"method": "r²SCAN+U", "program": "dft", "energy_above_hull_meV_per_atom": 34, "magnetic_order": "ferrimagnetic"}, "notes_on_the_results": {"notes": ["The Born charges, as means over directions and each element's atoms, are 2.71 for Ca, 2.71 for Mn and −2.26 for O. A line's dipole needn't follow from the mean Born charges, since their principal values run from 1.70 to 3.62 for Mn and from −3.77 to −1.48 for O.", "The remaining notes are on the crystal's structure and ground state.", "The crystal's relaxation began in space group Cmcm with 22 atoms in the primitive cell, and didn't keep that symmetry.", "Against the structure on which the magnetic orders were first compared, the lowest one's relaxation shifts atoms by up to 0.26 Å."]}, "run_times": {"this_property": ["r²SCAN+U finite-difference Γ-point phonons with their ground state (22 atoms, 88 k-points, spin-polarised): 22 min on 16 vCPUs (Intel Xeon).", "r²SCAN+U single point with Berry-phase polarisation, 67 runs (22 atoms, 252 k-points, spin-polarised): 42 s to 4.6 min each on 16 vCPUs, summing to 2.4 h.", "HSE06 single point (22 atoms, 32 k-points, spin-polarised): 9.1 min on 16 vCPUs (Intel Xeon).", "HSE06 DFPT permittivity and Born charges with their ground state (22 atoms, 32 k-points, further k-points of its own for the field's response, spin-polarised): 14 min on 32 vCPUs (Intel Xeon).", "Together these used 54 vCPU-hours."]}}